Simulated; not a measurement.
{"material": "amorphous SrO on 4H-SiC", "family": "amorphous insulators on GaN and silicon carbide", "design": {"channel": "4H-SiC", "host": "Sr", "guest": null, "share": 0.1, "nitrogen": 0}, "what": "one periodic stack of amorphous SrO and 4H-SiC(0001), with two interfaces", "formula": "Sr47C120H24O59Si120", "method": "Quenched from the melt with the learned potential PET-MAD, and partly relaxed in r²SCAN with the channel's inner planes held. The barriers use this stack's line-up, HSE06 edges for the channel, and dielectric-dependent PBE0 edges for the vibrating glass. The channel is two mirrored halves, whose backs are capped with hydrogen and face each other across a gap.", "check_against_measurements": {"summary": "Barriers for holes were compared with 18 photoemission values from three groups, mostly of simple oxides on GaN. A change of insulator within one group's values was 0.63 eV off, against 1.03 eV for predicting no change, but among the metal oxides alone it was hardly better than predicting no change. Barriers for electrons failed the same check (1.6 eV off, no better than no change), and oxynitrides, the interface's own dipole and the other properties are unchecked.", "properties": {"barrier for holes": {"bar": "missed, with an error in a change of 0.63 eV, where 0.5 was allowed and predicting no change gives 1.03", "least_change_taken_as_resolved": "0.65 eV"}}, "failed": {"barrier for electrons": "an error in a change of 1.63 eV, against a bar of 0.50 and 1.60 for predicting no change"}}, "caveats": ["The hybrid's gaps of these glasses can miss those of real films by about 2 eV either way. Silica's is 9.9 eV against a measured 8.9 (Afanas'ev and Stesmans, 2000), and MgO's barriers on GaN are 2.3 eV for holes and 0.1 for electrons, against a measured 1.2 and 2.8 (Supardan and colleagues, 2019)."], "caution": "Some of these results are doubtful; see the notes after them.", "quench_ps": 14.1, "barriers_ev": {"electrons": -0.627, "holes": 1.615}, "r2scan_gap_at_one_k_point_ev": 0.417, "largest_force_left_ev_angstrom": 0.073, "structure_from_learned_potential": {"lattice_angstrom": [[9.228, 5.328, 0.0], [-9.228, 5.328, 0.0], [0.0, 0.0, 52.259]], "sites_fractional": [["Si", 0.0069, 0.5051, 0.5257], ["Si", 0.1702, 0.835, 0.5267], ["Si", 0.9997, 0.9971, 0.5146], ["Si", 0.164, 0.3353, 0.526], ["Si", 0.3376, 0.6702, 0.5249], ["Si", 0.3298, 0.1629, 0.5265], ["Si", 0.4979, 0.4948, 0.5271], ["Si", 0.6704, 0.8291, 0.5251], ["Si", 0.5048, 0.0029, 0.5258], ["Si", 0.6755, 0.335, 0.5262], ["Si", 0.8344, 0.6648, 0.5254], ["Si", 0.8357, 0.163, 0.524], ["C", 0.1706, 0.6706, 0.5127], ["C", 0.3349, 0.0003, 0.5134], ["C", 0.1666, 0.1682, 0.5126], ["C", 0.3334, 0.4983, 0.5134], ["C", 0.5059, 0.8361, 0.513], ["C", 0.5008, 0.3298, 0.5143], ["C", 0.6656, 0.6612, 0.513], ["C", 0.8323, 0.9963, 0.5108], ["C", 0.6704, 0.1671, 0.5127], ["C", 0.8378, 0.5016, 0.5128], ["C", 0.0022, 0.8309, 0.5123], ["C", 0.0005, 0.3341, 0.5127], ["Si", 0.1676, 0.6676, 0.4768], ["Si", 0.3342, 0.9999, 0.4771], ["Si", 0.1681, 0.1686, 0.4757], ["Si", 0.3333, 0.4999, 0.477], ["Si", 0.5007, 0.8338, 0.4768], ["Si", 0.5006, 0.3327, 0.4774], ["Si", 0.6653, 0.6645, 0.4769], ["Si", 0.8316, 0.9993, 0.4749], ["Si", 0.667, 0.1672, 0.4767], ["Si", 0.8336, 0.4997, 0.4768], ["Si", 0.0004, 0.8314, 0.4755], ["Si", 0.0002, 0.3345, 0.4767], ["C", 0.1667, 0.5, 0.4643], ["C", 0.3333, 0.8333, 0.4643], ["C", 0.1667, 1.0, 0.4643], ["C", 0.3333, 0.3333, 0.4643], ["C", 0.5, 0.6667, 0.4643], ["C", 0.5, 0.1667, 0.4643], ["C", 0.6667, 0.5, 0.4643], ["C", 0.8333, 0.8333, 0.4643], ["C", 0.6667, 1.0, 0.4643], ["C", 0.8333, 0.3333, 0.4643], ["C", 0.0, 0.6667, 0.4643], ["C", 0.0, 0.1667, 0.4643], ["Si", 0.1667, 0.5, 0.428], ["Si", 0.3333, 0.8333, 0.428], ["Si", 0.1667, 1.0, 0.428], ["Si", 0.3333, 0.3333, 0.428], ["Si", 0.5, 0.6667, 0.428], ["Si", 0.5, 0.1667, 0.428], ["Si", 0.6667, 0.5, 0.428], ["Si", 0.8333, 0.8333, 0.428], ["Si", 0.6667, 1.0, 0.428], ["Si", 0.8333, 0.3333, 0.428], ["Si", 0.0, 0.6667, 0.428], ["Si", 0.0, 0.1667, 0.428], ["C", 0.1667, 0.6667, 0.416], ["C", 0.3333, 0.0, 0.416], ["C", 0.1667, 0.1667, 0.416], ["C", 0.3333, 0.5, 0.416], ["C", 0.5, 0.8333, 0.416], ["C", 0.5, 0.3333, 0.416], ["C", 0.6667, 0.6667, 0.416], ["C", 0.8333, 0.0, 0.416], ["C", 0.6667, 0.1667, 0.416], ["C", 0.8333, 0.5, 0.416], ["C", 0.0, 0.8333, 0.416], ["C", 0.0, 0.3333, 0.416], ["Si", 0.1667, 0.6667, 0.3798], ["Si", 0.3333, 0.0, 0.3798], ["Si", 0.1667, 0.1667, 0.3798], ["Si", 0.3333, 0.5, 0.3798], ["Si", 0.5, 0.8333, 0.3798], ["Si", 0.5, 0.3333, 0.3798], ["Si", 0.6667, 0.6667, 0.3798], ["Si", 0.8333, 0.0, 0.3798], ["Si", 0.6667, 0.1667, 0.3798], ["Si", 0.8333, 0.5, 0.3798], ["Si", 0.0, 0.8333, 0.3798], ["Si", 0.0, 0.3333, 0.3798], ["C", 1.0, 0.5, 0.3679], ["C", 0.1667, 0.8333, 0.3679], ["C", 0.0, 0.0, 0.3679], ["C", 0.1667, 0.3333, 0.3679], ["C", 0.3333, 0.6667, 0.3679], ["C", 0.3333, 0.1667, 0.3679], ["C", 0.5, 0.5, 0.3679], ["C", 0.6667, 0.8333, 0.3679], ["C", 0.5, 1.0, 0.3679], ["C", 0.6667, 0.3333, 0.3679], ["C", 0.8333, 0.6667, 0.3679], ["C", 0.8333, 0.1667, 0.3679], ["Si", 1.0, 0.5, 0.3317], ["Si", 0.1667, 0.8333, 0.3317], ["Si", 0.0, 0.0, 0.3317], ["Si", 0.1667, 0.3333, 0.3317], ["Si", 0.3333, 0.6667, 0.3317], ["Si", 0.3333, 0.1667, 0.3317], ["Si", 0.5, 0.5, 0.3317], ["Si", 0.6667, 0.8333, 0.3317], ["Si", 0.5, 1.0, 0.3317], ["Si", 0.6667, 0.3333, 0.3317], ["Si", 0.8333, 0.6667, 0.3317], ["Si", 0.8333, 0.1667, 0.3317], ["C", 0.1667, 0.6667, 0.3196], ["C", 0.3333, 0.0, 0.3196], ["C", 0.1667, 0.1667, 0.3196], ["C", 0.3333, 0.5, 0.3196], ["C", 0.5, 0.8333, 0.3196], ["C", 0.5, 0.3333, 0.3196], ["C", 0.6667, 0.6667, 0.3196], ["C", 0.8333, 0.0, 0.3196], ["C", 0.6667, 0.1667, 0.3196], ["C", 0.8333, 0.5, 0.3196], ["C", 0.0, 0.8333, 0.3196], ["C", 0.0, 0.3333, 0.3196], ["H", 0.1667, 0.6667, 0.2991], ["H", 0.3333, 0.0, 0.2991], ["H", 0.1667, 0.1667, 0.2991], ["H", 0.3333, 0.5, 0.2991], ["H", 0.5, 0.8333, 0.2991], ["H", 0.5, 0.3333, 0.2991], ["H", 0.6667, 0.6667, 0.2991], ["H", 0.8333, 0.0, 0.2991], ["H", 0.6667, 0.1667, 0.2991], ["H", 0.8333, 0.5, 0.2991], ["H", 0.0, 0.8333, 0.2991], ["H", 0.0, 0.3333, 0.2991], ["Si", 0.9999, 0.504, 0.0077], ["Si", 0.1665, 0.8369, 0.9976], ["Si", 0.0036, 0.0079, 0.9984], ["Si", 0.1701, 0.3355, 0.0088], ["Si", 0.3242, 0.6598, 0.9995], ["Si", 0.338, 0.172, 0.9982], ["Si", 0.5011, 0.5031, 0.9991], ["Si", 0.6704, 0.8376, 0.9987], ["Si", 0.4989, 0.9998, 0.9982], ["Si", 0.6653, 0.3339, 0.9987], ["Si", 0.8363, 0.6727, 0.9977], ["Si", 0.8374, 0.1705, 0.9984], ["C", 0.1661, 0.6711, 0.0128], ["C", 0.3331, 0.0021, 0.0109], ["C", 0.1701, 0.1691, 0.0127], ["C", 0.3355, 0.5024, 0.0133], ["C", 0.4961, 0.8299, 0.0107], ["C", 0.5017, 0.3367, 0.0118], ["C", 0.6688, 0.669, 0.0113], ["C", 0.8363, 0.0052, 0.0117], ["C", 0.6683, 0.1679, 0.0111], ["C", 0.832, 0.5023, 0.0117], ["C", 0.0016, 0.8379, 0.0109], ["C", 0.0021, 0.3365, 0.013], ["Si", 0.1676, 0.6692, 0.0489], ["Si", 0.3335, 0.0006, 0.0472], ["Si", 0.1675, 0.1657, 0.0489], ["Si", 0.3354, 0.5015, 0.0493], ["Si", 0.4996, 0.8331, 0.0472], ["Si", 0.5004, 0.3334, 0.0476], ["Si", 0.6677, 0.6675, 0.0474], ["Si", 0.8329, 0.0, 0.0475], ["Si", 0.6659, 0.1657, 0.0473], ["Si", 0.8321, 0.5009, 0.0486], ["Si", 0.9999, 0.8344, 0.0472], ["Si", 0.9992, 0.3328, 0.0498], ["C", 0.1667, 0.5, 0.0601], ["C", 0.3333, 0.8333, 0.0601], ["C", 0.1667, 1.0, 0.0601], ["C", 0.3333, 0.3333, 0.0601], ["C", 0.5, 0.6667, 0.0601], ["C", 0.5, 0.1667, 0.0601], ["C", 0.6667, 0.5, 0.0601], ["C", 0.8333, 0.8333, 0.0601], ["C", 0.6667, 1.0, 0.0601], ["C", 0.8333, 0.3333, 0.0601], ["C", 0.0, 0.6667, 0.0601], ["C", 0.0, 0.1667, 0.0601], ["Si", 0.1667, 0.5, 0.0964], ["Si", 0.3333, 0.8333, 0.0964], ["Si", 0.1667, 1.0, 0.0964], ["Si", 0.3333, 0.3333, 0.0964], ["Si", 0.5, 0.6667, 0.0964], ["Si", 0.5, 0.1667, 0.0964], ["Si", 0.6667, 0.5, 0.0964], ["Si", 0.8333, 0.8333, 0.0964], ["Si", 0.6667, 1.0, 0.0964], ["Si", 0.8333, 0.3333, 0.0964], ["Si", 0.0, 0.6667, 0.0964], ["Si", 0.0, 0.1667, 0.0964], ["C", 0.1667, 0.6667, 0.1084], ["C", 0.3333, 0.0, 0.1084], ["C", 0.1667, 0.1667, 0.1084], ["C", 0.3333, 0.5, 0.1084], ["C", 0.5, 0.8333, 0.1084], ["C", 0.5, 0.3333, 0.1084], ["C", 0.6667, 0.6667, 0.1084], ["C", 0.8333, 0.0, 0.1084], ["C", 0.6667, 0.1667, 0.1084], ["C", 0.8333, 0.5, 0.1084], ["C", 0.0, 0.8333, 0.1084], ["C", 0.0, 0.3333, 0.1084], ["Si", 0.1667, 0.6667, 0.1446], ["Si", 0.3333, 0.0, 0.1446], ["Si", 0.1667, 0.1667, 0.1446], ["Si", 0.3333, 0.5, 0.1446], ["Si", 0.5, 0.8333, 0.1446], ["Si", 0.5, 0.3333, 0.1446], ["Si", 0.6667, 0.6667, 0.1446], ["Si", 0.8333, 0.0, 0.1446], ["Si", 0.6667, 0.1667, 0.1446], ["Si", 0.8333, 0.5, 0.1446], ["Si", 0.0, 0.8333, 0.1446], ["Si", 0.0, 0.3333, 0.1446], ["C", 1.0, 0.5, 0.1565], ["C", 0.1667, 0.8333, 0.1565], ["C", 0.0, 0.0, 0.1565], ["C", 0.1667, 0.3333, 0.1565], ["C", 0.3333, 0.6667, 0.1565], ["C", 0.3333, 0.1667, 0.1565], ["C", 0.5, 0.5, 0.1565], ["C", 0.6667, 0.8333, 0.1565], ["C", 0.5, 1.0, 0.1565], ["C", 0.6667, 0.3333, 0.1565], ["C", 0.8333, 0.6667, 0.1565], ["C", 0.8333, 0.1667, 0.1565], ["Si", 1.0, 0.5, 0.1927], ["Si", 0.1667, 0.8333, 0.1927], ["Si", 0.0, 0.0, 0.1927], ["Si", 0.1667, 0.3333, 0.1927], ["Si", 0.3333, 0.6667, 0.1927], ["Si", 0.3333, 0.1667, 0.1927], ["Si", 0.5, 0.5, 0.1927], ["Si", 0.6667, 0.8333, 0.1927], ["Si", 0.5, 1.0, 0.1927], ["Si", 0.6667, 0.3333, 0.1927], ["Si", 0.8333, 0.6667, 0.1927], ["Si", 0.8333, 0.1667, 0.1927], ["C", 0.1667, 0.6667, 0.2048], ["C", 0.3333, 0.0, 0.2048], ["C", 0.1667, 0.1667, 0.2048], ["C", 0.3333, 0.5, 0.2048], ["C", 0.5, 0.8333, 0.2048], ["C", 0.5, 0.3333, 0.2048], ["C", 0.6667, 0.6667, 0.2048], ["C", 0.8333, 0.0, 0.2048], ["C", 0.6667, 0.1667, 0.2048], ["C", 0.8333, 0.5, 0.2048], ["C", 0.0, 0.8333, 0.2048], ["C", 0.0, 0.3333, 0.2048], ["H", 0.1667, 0.6667, 0.2253], ["H", 0.3333, 0.0, 0.2253], ["H", 0.1667, 0.1667, 0.2253], ["H", 0.3333, 0.5, 0.2253], ["H", 0.5, 0.8333, 0.2253], ["H", 0.5, 0.3333, 0.2253], ["H", 0.6667, 0.6667, 0.2253], ["H", 0.8333, 0.0, 0.2253], ["H", 0.6667, 0.1667, 0.2253], ["H", 0.8333, 0.5, 0.2253], ["H", 0.0, 0.8333, 0.2253], ["H", 0.0, 0.3333, 0.2253], ["O", 0.7123, 0.786, 0.6696], ["O", 0.1646, 0.8177, 0.967], ["O", 0.2072, 0.3931, 0.8611], ["O", 0.1259, 0.9209, 0.8089], ["Sr", 0.8609, 0.3553, 0.6997], ["Sr", 0.0224, 0.4266, 0.88], ["O", 0.6816, 0.8468, 0.9682], ["Sr", 0.6737, 0.9745, 0.5875], ["O", 0.4122, 0.3378, 0.9088], ["O", 0.1069, 0.6653, 0.8583], ["O", 0.3877, 0.4816, 0.7965], ["Sr", 0.677, 0.658, 0.5846], ["O", 0.7449, 0.5082, 0.8506], ["O", 0.9537, 0.7925, 0.6242], ["O", 0.6481, 0.3408, 0.6776], ["O", 0.1519, 0.3223, 0.5571], ["O", 0.7781, 0.6558, 0.7908], ["O", 0.4657, 0.0012, 0.8084], ["Sr", 0.3113, 0.5146, 0.5852], ["O", 0.6948, 0.3373, 0.5571], ["Sr", 0.6029, 0.744, 0.7597], ["Sr", 0.8841, 0.7667, 0.7033], ["Sr", 0.3356, 0.8336, 0.5862], ["Sr", 0.5981, 0.5798, 0.8239], ["Sr", 0.1649, 0.8408, 0.653], ["O", 0.6386, 0.7429, 0.912], ["Sr", 0.6719, 0.1947, 0.6445], ["O", 0.2819, 0.6181, 0.9699], ["Sr", 0.2957, 0.9434, 0.8416], ["O", 0.526, 0.7245, 0.6059], ["Sr", 0.8765, 0.8731, 0.9382], ["O", 0.0317, 0.4579, 0.7347], ["O", 0.3607, 0.1028, 0.7498], ["Sr", 0.6316, 0.9327, 0.8834], ["O", 0.8403, 0.6683, 0.9669], ["O", 0.0217, 0.5141, 0.5565], ["O", 0.2073, 0.6484, 0.6214], ["O", 0.0529, 0.7917, 0.7416], ["O", 0.697, 0.8354, 0.5555], ["Sr", 0.6421, 0.5037, 0.9377], ["Sr", 0.9652, 0.6523, 0.821], ["Sr", 0.3006, 0.2119, 0.7898], ["O", 0.7358, 0.9568, 0.7831], ["O", 0.5104, 0.0133, 0.557], ["Sr", 0.2229, 0.1874, 0.8757], ["O", 0.0042, 0.6085, 0.6762], ["Sr", 0.4981, 0.2015, 0.5825], ["O", 0.6873, 0.1486, 0.7246], ["Sr", 0.4793, 0.1357, 0.7037], ["O", 0.3822, 0.7449, 0.7494], ["O", 0.4917, 0.489, 0.5584], ["Sr", 0.2018, 0.7119, 0.714], ["Sr", 0.8978, 0.5253, 0.7638], ["O", 0.5051, 0.0247, 0.615], ["Sr", 0.924, 0.9937, 0.6474], ["O", 0.4135, 0.1987, 0.8499], ["Sr", 0.6546, 0.2691, 0.8246], ["Sr", 0.8899, 0.3193, 0.5824], ["O", 0.764, 0.2908, 0.7842], ["Sr", 0.7747, 0.5735, 0.6507], ["Sr", 0.4715, 0.7777, 0.6454], ["O", 0.4786, 0.5032, 0.9688], ["Sr", 0.8853, 0.1767, 0.7564], ["Sr", 0.4079, 0.5525, 0.8889], ["Sr", 0.654, 0.965, 0.8229], ["Sr", 0.992, 0.6627, 0.5888], ["O", 0.1934, 0.5006, 0.9175], ["O", 0.1152, 0.5989, 0.7937], ["Sr", 0.2687, 0.5734, 0.8283], ["O", 0.8416, 0.1361, 0.5542], ["O", 0.8717, 0.2065, 0.9687], ["Sr", 0.2957, 0.0095, 0.9348], ["O", 0.8416, 0.4739, 0.9118], ["O", 0.85, 0.6773, 0.5559], ["Sr", 0.9258, 0.6899, 0.8833], ["O", 0.9241, 0.131, 0.6082], ["O", 0.4099, 0.8986, 0.6822], ["O", 0.4989, 0.9994, 0.9674], ["O", 0.0783, 0.937, 0.9041], ["Sr", 0.4779, 0.7852, 0.9425], ["O", 0.0269, 0.0367, 0.9685], ["Sr", 0.2478, 0.846, 0.7751], ["Sr", 0.0304, 0.4494, 0.6442], ["Sr", 0.6918, 0.1839, 0.941], ["Sr", 0.0533, 0.575, 0.9448], ["Sr", 0.9387, 0.9002, 0.7772], ["O", 0.8256, 0.423, 0.6205], ["Sr", 0.0405, 0.0816, 0.573], ["O", 0.8526, 0.174, 0.67], ["O", 0.162, 0.8387, 0.5576], ["O", 0.3454, 0.6803, 0.5555], ["Sr", 0.2205, 0.4897, 0.7641], ["Sr", 0.14, 0.0554, 0.7276], ["O", 0.5193, 0.7403, 0.8488], ["Sr", 0.2532, 0.3424, 0.9457], ["O", 0.3335, 0.1827, 0.9678], ["O", 0.8228, 0.9032, 0.7319], ["O", 0.3009, 0.1526, 0.5572], ["O", 0.7284, 0.1613, 0.8588], ["Sr", 0.6898, 0.9602, 0.6986], ["O", 0.0896, 0.9639, 0.6832], ["O", 0.5097, 0.005, 0.9121], ["Sr", 0.6062, 0.2971, 0.8819], ["O", 0.6729, 0.3476, 0.9682], ["O", 0.1112, 0.1877, 0.7642], ["Sr", 0.5661, 0.0812, 0.765]]}, "structure_after_r2scan": {"lattice_angstrom": [[9.228, 5.328, 0.0], [-9.228, 5.328, 0.0], [0.0, 0.0, 52.259]], "sites_fractional": [["Si", 0.0039, 0.5035, 0.5253], ["Si", 0.1654, 0.8329, 0.5259], ["Si", 0.998, 0.9958, 0.5144], ["Si", 0.1596, 0.3313, 0.5253], ["Si", 0.3348, 0.6673, 0.5243], ["Si", 0.3267, 0.1612, 0.526], ["Si", 0.497, 0.4937, 0.5266], ["Si", 0.6683, 0.8285, 0.5249], ["Si", 0.5004, 0.0006, 0.5254], ["Si", 0.6731, 0.333, 0.5258], ["Si", 0.8305, 0.6633, 0.5248], ["Si", 0.8317, 0.1616, 0.5236], ["C", 0.1683, 0.6687, 0.5125], ["C", 0.3316, 0.9984, 0.5132], ["C", 0.1647, 0.1664, 0.5121], ["C", 0.3311, 0.4959, 0.5134], ["C", 0.5032, 0.8344, 0.5129], ["C", 0.4991, 0.3285, 0.5143], ["C", 0.6629, 0.6608, 0.5128], ["C", 0.8311, 0.9957, 0.5109], ["C", 0.6667, 0.1647, 0.5124], ["C", 0.8353, 0.5003, 0.5127], ["C", 0.9988, 0.8293, 0.5118], ["C", 0.9971, 0.3325, 0.5125], ["Si", 0.1673, 0.6674, 0.4767], ["Si", 0.3337, 0.9996, 0.477], ["Si", 0.1676, 0.1681, 0.4754], ["Si", 0.3328, 0.4994, 0.477], ["Si", 0.5004, 0.8334, 0.4768], ["Si", 0.5004, 0.3323, 0.4774], ["Si", 0.6647, 0.6643, 0.4768], ["Si", 0.8317, 0.9992, 0.4749], ["Si", 0.6665, 0.1669, 0.4766], ["Si", 0.8331, 0.4994, 0.4768], ["Si", 0.9998, 0.8312, 0.4753], ["Si", 0.9995, 0.3342, 0.4766], ["C", 0.1667, 0.5, 0.4643], ["C", 0.3333, 0.8333, 0.4643], ["C", 0.1667, 1.0, 0.4643], ["C", 0.3333, 0.3333, 0.4643], ["C", 0.5, 0.6667, 0.4643], ["C", 0.5, 0.1667, 0.4643], ["C", 0.6667, 0.5, 0.4643], ["C", 0.8333, 0.8333, 0.4643], ["C", 0.6667, 1.0, 0.4643], ["C", 0.8333, 0.3333, 0.4643], ["C", 0.0, 0.6667, 0.4643], ["C", 0.0, 0.1667, 0.4643], ["Si", 0.1667, 0.5, 0.428], ["Si", 0.3333, 0.8333, 0.428], ["Si", 0.1667, 1.0, 0.428], ["Si", 0.3333, 0.3333, 0.428], ["Si", 0.5, 0.6667, 0.428], ["Si", 0.5, 0.1667, 0.428], ["Si", 0.6667, 0.5, 0.428], ["Si", 0.8333, 0.8333, 0.428], ["Si", 0.6667, 1.0, 0.428], ["Si", 0.8333, 0.3333, 0.428], ["Si", 0.0, 0.6667, 0.428], ["Si", 0.0, 0.1667, 0.428], ["C", 0.1667, 0.6667, 0.416], ["C", 0.3333, 0.0, 0.416], ["C", 0.1667, 0.1667, 0.416], ["C", 0.3333, 0.5, 0.416], ["C", 0.5, 0.8333, 0.416], ["C", 0.5, 0.3333, 0.416], ["C", 0.6667, 0.6667, 0.416], ["C", 0.8333, 0.0, 0.416], ["C", 0.6667, 0.1667, 0.416], ["C", 0.8333, 0.5, 0.416], ["C", 0.0, 0.8333, 0.416], ["C", 0.0, 0.3333, 0.416], ["Si", 0.1667, 0.6667, 0.3798], ["Si", 0.3333, 0.0, 0.3798], ["Si", 0.1667, 0.1667, 0.3798], ["Si", 0.3333, 0.5, 0.3798], ["Si", 0.5, 0.8333, 0.3798], ["Si", 0.5, 0.3333, 0.3798], ["Si", 0.6667, 0.6667, 0.3798], ["Si", 0.8333, 0.0, 0.3798], ["Si", 0.6667, 0.1667, 0.3798], ["Si", 0.8333, 0.5, 0.3798], ["Si", 0.0, 0.8333, 0.3798], ["Si", 0.0, 0.3333, 0.3798], ["C", 1.0, 0.5, 0.3679], ["C", 0.1667, 0.8333, 0.3679], ["C", 0.0, 0.0, 0.3679], ["C", 0.1667, 0.3333, 0.3679], ["C", 0.3333, 0.6667, 0.3679], ["C", 0.3333, 0.1667, 0.3679], ["C", 0.5, 0.5, 0.3679], ["C", 0.6667, 0.8333, 0.3679], ["C", 0.5, 1.0, 0.3679], ["C", 0.6667, 0.3333, 0.3679], ["C", 0.8333, 0.6667, 0.3679], ["C", 0.8333, 0.1667, 0.3679], ["Si", 1.0, 0.5, 0.3317], ["Si", 0.1667, 0.8333, 0.3317], ["Si", 0.0, 0.0, 0.3317], ["Si", 0.1667, 0.3333, 0.3317], ["Si", 0.3333, 0.6667, 0.3317], ["Si", 0.3333, 0.1667, 0.3317], ["Si", 0.5, 0.5, 0.3317], ["Si", 0.6667, 0.8333, 0.3317], ["Si", 0.5, 1.0, 0.3317], ["Si", 0.6667, 0.3333, 0.3317], ["Si", 0.8333, 0.6667, 0.3317], ["Si", 0.8333, 0.1667, 0.3317], ["C", 0.1667, 0.6667, 0.3196], ["C", 0.3333, 0.0, 0.3196], ["C", 0.1667, 0.1667, 0.3196], ["C", 0.3333, 0.5, 0.3196], ["C", 0.5, 0.8333, 0.3196], ["C", 0.5, 0.3333, 0.3196], ["C", 0.6667, 0.6667, 0.3196], ["C", 0.8333, 0.0, 0.3196], ["C", 0.6667, 0.1667, 0.3196], ["C", 0.8333, 0.5, 0.3196], ["C", 0.0, 0.8333, 0.3196], ["C", 0.0, 0.3333, 0.3196], ["H", 0.1667, 0.6667, 0.2991], ["H", 0.3333, 0.0, 0.2991], ["H", 0.1667, 0.1667, 0.2991], ["H", 0.3333, 0.5, 0.2991], ["H", 0.5, 0.8333, 0.2991], ["H", 0.5, 0.3333, 0.2991], ["H", 0.6667, 0.6667, 0.2991], ["H", 0.8333, 0.0, 0.2991], ["H", 0.6667, 0.1667, 0.2991], ["H", 0.8333, 0.5, 0.2991], ["H", 0.0, 0.8333, 0.2991], ["H", 0.0, 0.3333, 0.2991], ["Si", 0.9991, 0.503, 0.0087], ["Si", 0.1649, 0.8357, 0.9978], ["Si", 0.0018, 0.005, 0.9979], ["Si", 0.1683, 0.3344, 0.009], ["Si", 0.3202, 0.6554, 0.0001], ["Si", 0.337, 0.1725, 0.9982], ["Si", 0.4999, 0.503, 0.9992], ["Si", 0.6672, 0.8366, 0.9984], ["Si", 0.4957, 0.9973, 0.9981], ["Si", 0.6645, 0.3325, 0.9989], ["Si", 0.834, 0.6718, 0.9974], ["Si", 0.8371, 0.1702, 0.9982], ["C", 0.1648, 0.6707, 0.0131], ["C", 0.3317, 0.002, 0.0108], ["C", 0.1677, 0.1675, 0.0122], ["C", 0.3344, 0.5004, 0.0137], ["C", 0.4936, 0.8281, 0.0106], ["C", 0.5014, 0.3366, 0.0116], ["C", 0.6676, 0.6691, 0.011], ["C", 0.8348, 0.0037, 0.0111], ["C", 0.6667, 0.166, 0.0107], ["C", 0.8314, 0.5018, 0.0114], ["C", 0.9998, 0.8362, 0.0107], ["C", 0.0003, 0.3352, 0.0133], ["Si", 0.1672, 0.6692, 0.0492], ["Si", 0.3332, 0.0007, 0.0471], ["Si", 0.1672, 0.1657, 0.0488], ["Si", 0.3352, 0.5008, 0.0495], ["Si", 0.499, 0.8324, 0.0471], ["Si", 0.5004, 0.3332, 0.0475], ["Si", 0.6676, 0.6676, 0.0472], ["Si", 0.8326, 0.9997, 0.0472], ["Si", 0.6654, 0.165, 0.0471], ["Si", 0.8321, 0.5009, 0.0486], ["Si", 0.9993, 0.8341, 0.047], ["Si", 0.9989, 0.3323, 0.0501], ["C", 0.1667, 0.5, 0.0601], ["C", 0.3333, 0.8333, 0.0601], ["C", 0.1667, 1.0, 0.0601], ["C", 0.3333, 0.3333, 0.0601], ["C", 0.5, 0.6667, 0.0601], ["C", 0.5, 0.1667, 0.0601], ["C", 0.6667, 0.5, 0.0601], ["C", 0.8333, 0.8333, 0.0601], ["C", 0.6667, 1.0, 0.0601], ["C", 0.8333, 0.3333, 0.0601], ["C", 0.0, 0.6667, 0.0601], ["C", 0.0, 0.1667, 0.0601], ["Si", 0.1667, 0.5, 0.0964], ["Si", 0.3333, 0.8333, 0.0964], ["Si", 0.1667, 1.0, 0.0964], ["Si", 0.3333, 0.3333, 0.0964], ["Si", 0.5, 0.6667, 0.0964], ["Si", 0.5, 0.1667, 0.0964], ["Si", 0.6667, 0.5, 0.0964], ["Si", 0.8333, 0.8333, 0.0964], ["Si", 0.6667, 1.0, 0.0964], ["Si", 0.8333, 0.3333, 0.0964], ["Si", 0.0, 0.6667, 0.0964], ["Si", 0.0, 0.1667, 0.0964], ["C", 0.1667, 0.6667, 0.1084], ["C", 0.3333, 0.0, 0.1084], ["C", 0.1667, 0.1667, 0.1084], ["C", 0.3333, 0.5, 0.1084], ["C", 0.5, 0.8333, 0.1084], ["C", 0.5, 0.3333, 0.1084], ["C", 0.6667, 0.6667, 0.1084], ["C", 0.8333, 0.0, 0.1084], ["C", 0.6667, 0.1667, 0.1084], ["C", 0.8333, 0.5, 0.1084], ["C", 0.0, 0.8333, 0.1084], ["C", 0.0, 0.3333, 0.1084], ["Si", 0.1667, 0.6667, 0.1446], ["Si", 0.3333, 0.0, 0.1446], ["Si", 0.1667, 0.1667, 0.1446], ["Si", 0.3333, 0.5, 0.1446], ["Si", 0.5, 0.8333, 0.1446], ["Si", 0.5, 0.3333, 0.1446], ["Si", 0.6667, 0.6667, 0.1446], ["Si", 0.8333, 0.0, 0.1446], ["Si", 0.6667, 0.1667, 0.1446], ["Si", 0.8333, 0.5, 0.1446], ["Si", 0.0, 0.8333, 0.1446], ["Si", 0.0, 0.3333, 0.1446], ["C", 1.0, 0.5, 0.1565], ["C", 0.1667, 0.8333, 0.1565], ["C", 0.0, 0.0, 0.1565], ["C", 0.1667, 0.3333, 0.1565], ["C", 0.3333, 0.6667, 0.1565], ["C", 0.3333, 0.1667, 0.1565], ["C", 0.5, 0.5, 0.1565], ["C", 0.6667, 0.8333, 0.1565], ["C", 0.5, 1.0, 0.1565], ["C", 0.6667, 0.3333, 0.1565], ["C", 0.8333, 0.6667, 0.1565], ["C", 0.8333, 0.1667, 0.1565], ["Si", 1.0, 0.5, 0.1927], ["Si", 0.1667, 0.8333, 0.1927], ["Si", 0.0, 0.0, 0.1927], ["Si", 0.1667, 0.3333, 0.1927], ["Si", 0.3333, 0.6667, 0.1927], ["Si", 0.3333, 0.1667, 0.1927], ["Si", 0.5, 0.5, 0.1927], ["Si", 0.6667, 0.8333, 0.1927], ["Si", 0.5, 1.0, 0.1927], ["Si", 0.6667, 0.3333, 0.1927], ["Si", 0.8333, 0.6667, 0.1927], ["Si", 0.8333, 0.1667, 0.1927], ["C", 0.1667, 0.6667, 0.2048], ["C", 0.3333, 0.0, 0.2048], ["C", 0.1667, 0.1667, 0.2048], ["C", 0.3333, 0.5, 0.2048], ["C", 0.5, 0.8333, 0.2048], ["C", 0.5, 0.3333, 0.2048], ["C", 0.6667, 0.6667, 0.2048], ["C", 0.8333, 0.0, 0.2048], ["C", 0.6667, 0.1667, 0.2048], ["C", 0.8333, 0.5, 0.2048], ["C", 0.0, 0.8333, 0.2048], ["C", 0.0, 0.3333, 0.2048], ["H", 0.1667, 0.6667, 0.2253], ["H", 0.3333, 0.0, 0.2253], ["H", 0.1667, 0.1667, 0.2253], ["H", 0.3333, 0.5, 0.2253], ["H", 0.5, 0.8333, 0.2253], ["H", 0.5, 0.3333, 0.2253], ["H", 0.6667, 0.6667, 0.2253], ["H", 0.8333, 0.0, 0.2253], ["H", 0.6667, 0.1667, 0.2253], ["H", 0.8333, 0.5, 0.2253], ["H", 0.0, 0.8333, 0.2253], ["H", 0.0, 0.3333, 0.2253], ["O", 0.6732, 0.749, 0.6699], ["O", 0.1623, 0.8141, 0.9672], ["O", 0.1729, 0.3824, 0.8628], ["O", 0.0612, 0.8867, 0.808], ["Sr", 0.7951, 0.3119, 0.6992], ["Sr", 0.017, 0.4473, 0.8842], ["O", 0.6731, 0.8458, 0.9677], ["Sr", 0.6571, 0.9688, 0.5868], ["O", 0.3839, 0.3257, 0.9094], ["O", 0.0662, 0.6565, 0.8578], ["O", 0.3312, 0.4512, 0.795], ["Sr", 0.6756, 0.6646, 0.5853], ["O", 0.6965, 0.4838, 0.8511], ["O", 0.8997, 0.761, 0.6226], ["O", 0.5868, 0.304, 0.6762], ["O", 0.1412, 0.3123, 0.5564], ["O", 0.7151, 0.607, 0.7906], ["O", 0.3947, 0.9622, 0.8066], ["Sr", 0.3095, 0.4998, 0.5829], ["O", 0.6922, 0.3322, 0.5567], ["Sr", 0.5291, 0.6909, 0.7605], ["Sr", 0.8267, 0.729, 0.7033], ["Sr", 0.3154, 0.82, 0.5839], ["Sr", 0.537, 0.5372, 0.8244], ["Sr", 0.1116, 0.8092, 0.6535], ["O", 0.6163, 0.745, 0.9106], ["Sr", 0.6312, 0.1739, 0.6437], ["O", 0.2692, 0.6038, 0.9709], ["Sr", 0.2356, 0.9204, 0.8411], ["O", 0.5051, 0.7147, 0.6055], ["Sr", 0.8587, 0.8706, 0.9379], ["O", 0.9651, 0.4166, 0.7338], ["O", 0.2969, 0.065, 0.7484], ["Sr", 0.574, 0.9127, 0.8825], ["O", 0.8349, 0.6651, 0.9664], ["O", 0.0172, 0.5122, 0.5562], ["O", 0.1684, 0.638, 0.6215], ["O", 0.9893, 0.7518, 0.7417], ["O", 0.6959, 0.8378, 0.5554], ["Sr", 0.6317, 0.4888, 0.9385], ["Sr", 0.9075, 0.6201, 0.8216], ["Sr", 0.2354, 0.1722, 0.7895], ["O", 0.6649, 0.9089, 0.7817], ["O", 0.5002, 0.0081, 0.5567], ["Sr", 0.1867, 0.1745, 0.8773], ["O", 0.9445, 0.5737, 0.6753], ["Sr", 0.4928, 0.2004, 0.5815], ["O", 0.6198, 0.1018, 0.7227], ["Sr", 0.4134, 0.093, 0.7018], ["O", 0.312, 0.6984, 0.7489], ["O", 0.4934, 0.4879, 0.5581], ["Sr", 0.1365, 0.6711, 0.7143], ["Sr", 0.8318, 0.4819, 0.764], ["O", 0.473, 0.0, 0.6148], ["Sr", 0.876, 0.9635, 0.6477], ["O", 0.3645, 0.1808, 0.8483], ["Sr", 0.5933, 0.238, 0.8227], ["Sr", 0.8877, 0.3156, 0.5819], ["O", 0.6961, 0.243, 0.782], ["Sr", 0.7245, 0.548, 0.6499], ["Sr", 0.4188, 0.769, 0.642], ["O", 0.4771, 0.5066, 0.9688], ["Sr", 0.815, 0.1263, 0.7552], ["Sr", 0.3907, 0.5406, 0.8886], ["Sr", 0.5854, 0.9271, 0.8213], ["Sr", 0.9743, 0.6523, 0.5879], ["O", 0.1988, 0.525, 0.9184], ["O", 0.0482, 0.5577, 0.7936], ["Sr", 0.2181, 0.5466, 0.8281], ["O", 0.8322, 0.1333, 0.554], ["O", 0.8747, 0.2098, 0.9683], ["Sr", 0.2737, 0.0094, 0.9355], ["O", 0.8349, 0.4777, 0.9126], ["O", 0.841, 0.6753, 0.5554], ["Sr", 0.8841, 0.6782, 0.8834], ["O", 0.9092, 0.1183, 0.6078], ["O", 0.3393, 0.8561, 0.6811], ["O", 0.4909, 0.9919, 0.9672], ["O", 0.0489, 0.9316, 0.9023], ["Sr", 0.459, 0.7703, 0.9437], ["O", 0.0244, 0.0277, 0.9676], ["Sr", 0.1812, 0.8051, 0.7753], ["Sr", 0.9912, 0.4324, 0.6438], ["Sr", 0.6794, 0.1718, 0.942], ["Sr", 0.0371, 0.5732, 0.947], ["Sr", 0.8691, 0.8541, 0.7767], ["O", 0.7869, 0.3958, 0.6196], ["Sr", 0.0214, 0.0694, 0.572], ["O", 0.7891, 0.128, 0.6698], ["O", 0.1493, 0.8343, 0.5568], ["O", 0.3416, 0.6732, 0.555], ["Sr", 0.148, 0.4445, 0.7645], ["Sr", 0.0759, 0.0168, 0.7279], ["O", 0.4674, 0.7072, 0.8479], ["Sr", 0.2473, 0.3492, 0.9472], ["O", 0.3336, 0.188, 0.9677], ["O", 0.7581, 0.8612, 0.7316], ["O", 0.2959, 0.1512, 0.5567], ["O", 0.6507, 0.1163, 0.8549], ["Sr", 0.6265, 0.9121, 0.6979], ["O", 0.0361, 0.9325, 0.6832], ["O", 0.4907, 0.0311, 0.9104], ["Sr", 0.5581, 0.2597, 0.8816], ["O", 0.6734, 0.3448, 0.9682], ["O", 0.0457, 0.1489, 0.764], ["Sr", 0.4971, 0.0368, 0.7633]]}, "definitions": "The barrier for holes is the channel's valence edge less the insulator's, and that for electrons is the insulator's conduction edge less the channel's. By our own rule, the glass's valence edge passes over one filled level for every 20 anions, which in oxides usually puts it 0.2 to 0.7 eV under the highest, and with nitrogen can put it further. Its conduction edge passes over up to as many empty levels that are spread over fewer than ten atoms.", "notes_on_the_results": {"known_limit": "Against 12 measured cases on GaN and SiC, ten of this method's conduction edges were within about 0.8 eV, as often high as low. MgO's was about 3 eV too low, and that of an oxide of Al and Ti 1.5 eV too high. So a change in the barrier for electrons between insulators was no better than predicting none. "}, "run_times": ["r²SCAN and HSE06 on the channel's crystal (8 atoms): 8 s on 16 vCPUs (Intel Xeon).", "melt, quench and vibrations of the glass with PET-MAD, 6 runs (100 atoms): 852 to 1,405 s each on 4 vCPUs (AMD EPYC, Intel Xeon).", "r²SCAN relaxation of the glass in the DFT code, 6 runs (100 atoms): 129 to 1,080 s each on 16 vCPUs (AMD EPYC, Intel Xeon).", "levels of the glass in the DFT code, once with HSE06 and twice with dielectric-dependent PBE0, 6 runs (100 atoms): 289 to 394 s each on 16 vCPUs (AMD EPYC, Intel Xeon).", "melt and quench of the insulator on the channel with PET-MAD, 10 runs (274 atoms): 671 to 1,560 s each on 16 vCPUs (AMD EPYC, Intel Xeon).", "r²SCAN relaxation of the stack in the DFT code, 10 runs (370 atoms): 240 to 787 s each on 16 vCPUs (AMD EPYC, Intel Xeon)."]}